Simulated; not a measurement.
{"material": "HfO2 with Sn on 6.25% of the cation sites, as a (001) film at +2% biaxial strain", "series": ["HfO2 with 2 X on cation sites, in a cell of 32 formula units, as a (001) film at +2% strain: the element X changes", "Fluorite oxides with 2 Sn on cation sites, in a cell of 32 formula units, as a (001) film at +2% strain: the host changes", "HfO2 with 2 Sn on cation sites, in a cell of 32 formula units, as a (001) film: the strain changes"], "method": "Plane-wave PAW DFT in our DFT code, with static nuclei, in a neutral periodic cell of 32 formula units, Hf30Sn2O64. Structures were searched with the learned potential PET-MAD, which also proposed the steps, and relaxed on r²SCAN+rVV10's forces at the k-point (¼, ¼, ¼). Values in r²SCAN, PBEsol and LDA are each relaxed again in that functional, on its own lattice, and HSE06's are single points on the r²SCAN+rVV10 structures. Energies, gaps and charges are taken on four k-points that include Γ, after a search for lower electronic states, which also tries spin in the main method, and in the others if the gap is narrow. A gap is between the last filled and the first empty level there, a defect's included. The smooth cutoff is centred at 570 eV, or 510 eV in HSE06. The film is a bulk cell with no surfaces, whose plane is held at this strain from the same composition's stress-free polar phase (positive is tensile). It can stretch and shear out of that plane. The polar phase's long axis is a, its polar and spacer layers alternate along b, and its polar axis is c. Space groups are those of the pure oxides. The starting state was tested for a plateau by relaxing its atoms further, towards 0.001 eV/Å, and then its cell if they moved, and any fall of over 0.5 meV per formula unit was kept. The reversed states and any minimum on a route weren't tested so. The cations are in one fixed quasi-random arrangement. Coordinations are Hoppe's effective ones, with their weighted bond lengths. The dopants' and vacancies' sites aren't searched again in the reversed state, so it can differ in energy. Uniform reversal is a climbing elastic band on which the rows of anions along c are held in step, as is the ions' net shift along a and b. The atoms are otherwise free. A barrier is its top over the starting state. That top wasn't tested for a second unstable direction, so a lower way may lie beside it. The polarisation is half the charge that a reversal moves along c, by Berry phases. Those phases, and the images' and the reversed state's energies, are at (¼, ¼, ¼). The steepest slope is the field along c at which the band's own path would run downhill throughout. Nothing is relaxed in a field, so it only estimates the intrinsic coercive field. Real films switch by nuclei and moving walls, at lower fields. The free path holds no atoms, and its barrier depends on the cell's size. It was searched with PET-MAD, on which its way between the saddles rests. The other methods have only the saddle that is highest in the main one.", "known_errors": ["The checks against measurements give mean differences, for r²SCAN+rVV10 unless another method is named. Our marks were set beforehand. A value's is in brackets, and changes between compositions or stresses have to be within 50% of their size, with 80% going the right way.", "The polarisation by the tetragonal route, against spontaneous ones inferred from Y-doped HfO2 films: 12% off on 3 values (mark 20%). This met our marks.", "That polarisation, against √3 times the remanent one of (111) HfO2 films with Ce, Y or Zr: 2.1 times as large on 5 values (mark 20%); the changes are 46% off; 2 of 2 go the right way. This missed our marks. A remanent value counts only the part of a film that is polar and switches.", "The steepest slope of a uniform reversal's energy against its polarisation, on the route where it's least, against the coercive fields along c of (111) HfO2 films with Ce, Y or Zr: 7.7 times as large on 5 values (mark 50%). This missed our marks. Films switch by nuclei and moving walls.", "Barriers have no measured values. Other dopants weren't checked, nor the effects of vacancies or strain.", "VASP's r²SCAN+rVV10 differs by 4% on 22 barriers (of 74 meV per formula unit on average).", "In undoped crystals, on 24 barriers (of 106 meV per formula unit on average), the differences from the RPA are 5% for r²SCAN+rVV10, 7% for r²SCAN, 5% for PBEsol, 9% for LDA and 12% for HSE06.", "The free path is searched twice, the second time harder, and the lower sound one is kept. ", "Our DFT code warns that the Berry phases' mesh is coarse, but 2×2×4 k-points changed 15 polarisations by 0.3% at most.", "Another quasi-random arrangement of the dopants changed 48 uniform barriers by 11% on average, and 37 meV per formula unit at most."], "doubts": ["Some of these results are doubtful; see the notes after them."], "starting_state": {"r²SCAN+rVV10": {"a_b_c_A": [5.34, 5.116, 4.997], "angles_deg": [90.3, 90.0, 90.0], "volume_per_cation_site_A3": 34.13, "by_element": {"Sn": {"coordination": 6.0, "bond_A": 2.098, "bader_charge_e": 2.58}, "Hf": {"coordination": 6.6, "bond_A": 2.14, "bader_charge_e": 2.74}, "O": {"coordination": 3.3, "bond_A": 2.138, "bader_charge_e": -1.36}}, "mean_anion_shifts_from_fluorite_A": {"tetragonal_along_a": 0.384, "polar_along_c": 0.248, "antipolar_along_c": 0.271}, "mean_stress_in_the_plane_GPa": 8.0}, "gap_eV": {"r²SCAN+rVV10": 4.44, "HSE06": 5.55}}, "uniform_reversal": {"by the tetragonal structure": {"motion": "The threefold oxygens go back through their fluorite sites, and the same layers end polar.", "barrier_meV_per_formula_unit": null, "polarisation_uC_per_cm2": {"r²SCAN+rVV10": 43.5, "r²SCAN": 39.7, "PBEsol": 44.1, "LDA": 48.4}, "reversed_state's_energy_meV_per_formula_unit": {"r²SCAN+rVV10": 1.3, "r²SCAN": 1.6, "PBEsol": 1.2, "LDA": 0.9}, "no_field": "The r²SCAN+rVV10 band left this route.", "r²SCAN+rVV10": {"tetragonal_minimum": "none, so the band may pass by other structures", "note": "A structure on the way lies below both polar states, so they're only metastable against it.", "anions'_mean_travel_against_the_cations_A": 0.501, "effective_charge_of_an_anion_over_that_travel_e": -1.85, "images": {"charge_switched_uC_per_cm2": [0.0, 5.5, 11.6, 16.4, 26.0, 33.1, 38.8, 43.7, 42.7, 42.2, 41.9, 41.5, 41.4, 41.4, 41.4, 41.1, 41.5, 42.0, 42.7, 42.5, 46.9, 51.7, 61.6, 70.1, 73.9, 80.8, 86.9], "energy_meV_per_formula_unit": [0.0, 8.5, 9.6, 2.3, 5.3, -13.8, -43.1, -53.7, -32.5, 5.5, 43.6, 61.6, 60.0, 57.7, 58.5, 58.8, 42.1, 5.7, -30.7, -50.3, -46.9, -20.6, 6.6, 3.5, 9.3, 11.5, 1.3], "largest_force_left_eV_per_A": 0.08}}, "top": {"r²SCAN+rVV10": {"a_b_c_A": [5.34, 5.116, 5.023], "angles_deg": [90.4, 86.4, 90.0], "volume_per_cation_site_A3": 34.24, "by_element": {"Sn": {"coordination": 5.1, "bond_A": 2.037, "bader_charge_e": 2.58}, "Hf": {"coordination": 6.1, "bond_A": 2.119, "bader_charge_e": 2.73}, "O": {"coordination": 3.1, "bond_A": 2.118, "bader_charge_e": -1.36}}, "mean_anion_shifts_from_fluorite_A": {"tetragonal_along_a": 0.35, "polar_along_c": 0.009, "antipolar_along_c": 0.04}, "mean_stress_in_the_plane_GPa": 4.8}, "gap_eV": {"r²SCAN+rVV10": 4.71, "HSE06": 5.83}}}, "with the layers changing roles": {"motion": "The spacer layers turn polar as the polar ones turn into spacers. Halfway is the Pbcn structure, or the tetragonal one where the antipolar shift vanishes.", "barrier_meV_per_formula_unit": {"r²SCAN+rVV10": 11.7, "r²SCAN": 5.2, "PBEsol": 10.1, "LDA": 18.3, "HSE06": 5.0}, "HSE06_along_the_band": {"about": "The r²SCAN+rVV10 top is image 2, where the start is 0. HSE06 was run on each inner image whose r²SCAN+rVV10 energy over the start is positive and exceeds 80% of HSE06's at that top, and its highest counts as its top. Its own path wasn't relaxed.", "energy_by_image_meV_per_formula_unit": {"1": 2.0, "2": 5.0, "8": -8.1, "9": -3.8, "10": 4.8, "11": 2.1}}, "polarisation_uC_per_cm2": {"r²SCAN+rVV10": 43.1, "r²SCAN": 39.6, "PBEsol": 43.9, "LDA": 48.3}, "steepest_slope_as_a_field_there_and_back_MV_per_cm": {"r²SCAN+rVV10": [34.3, 27.2], "r²SCAN": [34.2, 27.3], "PBEsol": [36.4, 28.5], "LDA": [39.3, 32.3]}, "reversed_state's_energy_meV_per_formula_unit": {"r²SCAN+rVV10": 0.0, "r²SCAN": 0.0, "PBEsol": 0.0, "LDA": 0.0}, "antipolar_shift_near_halfway_A": {"r²SCAN+rVV10": 0.29, "r²SCAN": 0.29, "PBEsol": 0.29, "LDA": 0.29}, "r²SCAN+rVV10": {"note": "A structure on the way lies below both polar states, so they're only metastable against it.", "anions'_mean_travel_against_the_cations_A": 0.496, "effective_charge_of_an_anion_over_that_travel_e": -1.85, "images": {"charge_switched_uC_per_cm2": [0.0, 3.9, 8.8, 14.7, 27.2, 37.6, 45.2, 50.9, 62.4, 72.3, 77.4, 81.9, 86.1], "energy_meV_per_formula_unit": [0.0, 5.3, 11.7, 3.2, 3.4, -37.5, -63.9, -24.9, 6.0, 4.2, 11.6, 5.9, 0.0], "largest_force_left_eV_per_A": 0.08}}, "top": {"r²SCAN+rVV10": {"a_b_c_A": [5.34, 5.116, 5.028], "angles_deg": [90.4, 87.9, 90.0], "volume_per_cation_site_A3": 34.31, "by_element": {"Sn": {"coordination": 5.9, "bond_A": 2.077, "bader_charge_e": 2.59}, "Hf": {"coordination": 6.4, "bond_A": 2.125, "bader_charge_e": 2.73}, "O": {"coordination": 3.2, "bond_A": 2.124, "bader_charge_e": -1.36}}, "mean_anion_shifts_from_fluorite_A": {"tetragonal_along_a": 0.404, "polar_along_c": 0.2, "antipolar_along_c": 0.276}, "mean_stress_in_the_plane_GPa": 5.2}, "gap_eV": {"r²SCAN+rVV10": 4.64, "HSE06": 5.76}}}, "across the cation planes": {"motion": "The threefold oxygens go on through a plane of cations, by the Pbcm structure. That moves charge the opposite way to the other two routes.", "barrier_meV_per_formula_unit": {"r²SCAN+rVV10": 174.2, "r²SCAN": 197.8, "PBEsol": 174.7, "LDA": 160.3, "HSE06": 214.5}, "polarisation_uC_per_cm2": {"r²SCAN+rVV10": 74.2, "r²SCAN": 77.0, "PBEsol": 73.4, "LDA": 71.0}, "steepest_slope_as_a_field_there_and_back_MV_per_cm": {"r²SCAN+rVV10": [16.5, 16.6], "r²SCAN": [17.8, 17.8], "PBEsol": [16.8, 16.8], "LDA": [16.4, 16.4]}, "reversed_state's_energy_meV_per_formula_unit": {"r²SCAN+rVV10": 0.2, "r²SCAN": 0.2, "PBEsol": 0.3, "LDA": 0.2}, "r²SCAN+rVV10": {"anions'_mean_travel_against_the_cations_A": 0.753, "effective_charge_of_an_anion_over_that_travel_e": -2.1, "images": {"charge_switched_uC_per_cm2": [0.0, 8.6, 19.2, 34.3, 53.3, 74.2, 95.2, 114.3, 129.3, 139.9, 148.4], "energy_meV_per_formula_unit": [0.0, 9.5, 40.5, 93.1, 149.3, 174.2, 149.1, 92.7, 40.0, 9.4, 0.2], "largest_force_left_eV_per_A": 0.03}}, "top": {"r²SCAN+rVV10": {"a_b_c_A": [5.34, 5.116, 4.816], "angles_deg": [90.1, 90.0, 90.0], "volume_per_cation_site_A3": 32.89, "by_element": {"Sn": {"coordination": 6.0, "bond_A": 2.107, "bader_charge_e": 2.56}, "Hf": {"coordination": 6.4, "bond_A": 2.147, "bader_charge_e": 2.73}, "O": {"coordination": 3.2, "bond_A": 2.133, "bader_charge_e": -1.36}}, "mean_anion_shifts_from_fluorite_A": {"tetragonal_along_a": 0.371, "polar_along_c": 0.602, "antipolar_along_c": 0.602}, "mean_stress_in_the_plane_GPa": 9.8}, "gap_eV": {"r²SCAN+rVV10": 4.0, "HSE06": 5.09}}}}, "easiest_uniform_route": {"r²SCAN+rVV10": "with the layers changing roles", "r²SCAN": "with the layers changing roles", "PBEsol": "with the layers changing roles", "LDA": "with the layers changing roles", "HSE06": "with the layers changing roles"}, "lowest_free_path_found": {"search": "PET-MAD relaxed 14 paths, towards 3 reversed states. The one that was kept, by its r²SCAN+rVV10 top, began as the route with the layers changing roles, taken as a moving front. It has 2 high summits in PET-MAD, of which r²SCAN+rVV10 refined 2.", "barrier_meV_per_formula_unit": {"r²SCAN+rVV10": 10.4, "r²SCAN": 4.2, "PBEsol": 8.8, "LDA": 16.7, "HSE06": 3.4}, "note": "Its rows of oxygen are in step at its top, as at a saddle of uniform reversal, though a single atom can lead the motion there.", "PET-MAD": {"deepest_well_on_the_way_under_both_polar_states_meV_per_formula_unit": 75}, "r²SCAN+rVV10": {"barrier_eV_per_cell": 0.33, "rows_of_oxygen_at_the_top": {"under a fifth of the way": 0, "on their way": 0, "over four fifths of the way": 16}}, "top": {"r²SCAN+rVV10": {"a_b_c_A": [5.34, 5.116, 5.029], "angles_deg": [90.4, 87.8, 90.0], "volume_per_cation_site_A3": 34.32, "by_element": {"Sn": {"coordination": 5.9, "bond_A": 2.074, "bader_charge_e": 2.59}, "Hf": {"coordination": 6.4, "bond_A": 2.126, "bader_charge_e": 2.73}, "O": {"coordination": 3.2, "bond_A": 2.124, "bader_charge_e": -1.36}}, "mean_anion_shifts_from_fluorite_A": {"tetragonal_along_a": 0.405, "polar_along_c": -0.198, "antipolar_along_c": 0.277}, "mean_stress_in_the_plane_GPa": 5.3}, "gap_eV": {"r²SCAN+rVV10": 4.63, "HSE06": 5.75}}}, "changes": {"from": "HfO2 with Sn on 6.25% of the cation sites, as a (001) film at 0% biaxial strain", "the barrier to uniform reversal with the layers changing roles, in meV per formula unit": "Not compared, as the two cases' bands pass by different structures halfway.", "the barrier to uniform reversal across the cation planes, in meV per formula unit": {"r²SCAN+rVV10": 6.0, "r²SCAN": 14.9, "PBEsol": 4.4, "LDA": -5.8, "HSE06": 15.3, "methods_agree_on_the_sign": "no"}, "the barrier on the lowest free path found, in meV per formula unit": {"r²SCAN+rVV10": -29.5, "r²SCAN": -36.6, "PBEsol": -27.7, "LDA": -21.7, "HSE06": -39.5, "methods_agree_on_the_sign": "yes", "note": "The two paths lead to different reversed states, by different routes, which the methods can rank differently. The two paths differ in kind, as only one has its rows in step at its top."}, "the polarisation that reverses by the tetragonal structure, in μC/cm²": {"r²SCAN+rVV10": -9.1, "r²SCAN": -10.4, "PBEsol": -8.7, "LDA": -7.2, "methods_agree_on_the_sign": "yes"}, "the polarisation that reverses across the cation planes, in μC/cm²": {"r²SCAN+rVV10": 4.7, "r²SCAN": 5.7, "PBEsol": 4.2, "LDA": 2.4, "methods_agree_on_the_sign": "yes"}}, "r²SCAN+rVV10_structure_at_the_top_with_the_layers_changing_roles": {"cell_A": [[10.679, 0.0, 0.0], [0.0, 10.232, 0.0], [0.369, -0.067, 10.048]], "fractional_positions": {"Sn": "0.0259 0.9916 0.0153; 0.2185 0.5063 0.2628", "Hf": "0.0185 0.0086 0.4993; 0.9875 0.2371 0.2452; 0.9765 0.2381 0.7549; 0.0203 0.5101 0.9975; 0.0099 0.4911 0.5174; 0.9766 0.7371 0.2560; 0.9883 0.7438 0.7479; 0.2397 0.0093 0.2487; 0.2286 0.0115 0.7542; 0.2664 0.2619 0.0146; 0.2684 0.2396 0.5015; 0.2370 0.5103 0.7445; 0.2716 0.7385 0.0000; 0.2650 0.7537 0.5095; 0.5140 0.9940 0.0129; 0.5178 0.0083 0.4976; 0.4898 0.2433 0.2477; 0.4770 0.2391 0.7548; 0.5207 0.5110 0.9974; 0.5172 0.4929 0.5114; 0.4811 0.7377 0.2525; 0.4863 0.7411 0.7443; 0.7377 0.0080 0.2435; 0.7257 0.0133 0.7542; 0.7648 0.2590 0.0119; 0.7682 0.2400 0.4971; 0.7302 0.5115 0.2538; 0.7377 0.5119 0.7458; 0.7687 0.7440 0.9993; 0.7646 0.7589 0.5131", "O": "0.1424 0.1371 0.1223; 0.1155 0.1427 0.3742; 0.1377 0.1451 0.6276; 0.0787 0.1157 0.8690; 0.0797 0.3967 0.1653; 0.1828 0.4024 0.4363; 0.0724 0.4052 0.6858; 0.1860 0.4092 0.9197; 0.1430 0.6389 0.1258; 0.0815 0.6185 0.3732; 0.1386 0.6394 0.6216; 0.1162 0.6444 0.8727; 0.0730 0.9023 0.1876; 0.1854 0.9075 0.4223; 0.0760 0.9026 0.6671; 0.1881 0.9033 0.9295; 0.3912 0.1174 0.1222; 0.3663 0.1062 0.3731; 0.3873 0.1048 0.6254; 0.3305 0.1341 0.8702; 0.3257 0.3538 0.1861; 0.4351 0.3401 0.4241; 0.3265 0.3488 0.6686; 0.4355 0.3470 0.9308; 0.3984 0.6176 0.1153; 0.3339 0.6267 0.3624; 0.3889 0.6113 0.6172; 0.3659 0.6071 0.8682; 0.3288 0.8531 0.1664; 0.4340 0.8433 0.4298; 0.3224 0.8448 0.6822; 0.4351 0.8435 0.9189; 0.6413 0.1386 0.1204; 0.6155 0.1426 0.3714; 0.6368 0.1451 0.6239; 0.5800 0.1186 0.8692; 0.5798 0.4002 0.1648; 0.6847 0.4029 0.4278; 0.5738 0.4054 0.6843; 0.6877 0.4107 0.9201; 0.6428 0.6429 0.1245; 0.5852 0.6192 0.3689; 0.6395 0.6388 0.6202; 0.6157 0.6455 0.8712; 0.5738 0.9045 0.1825; 0.6845 0.9090 0.4202; 0.5767 0.9003 0.6646; 0.6851 0.9068 0.9302; 0.8923 0.1065 0.1133; 0.8651 0.1070 0.3674; 0.8873 0.1081 0.6205; 0.8264 0.1416 0.8610; 0.8260 0.3427 0.1850; 0.9353 0.3404 0.4196; 0.8298 0.3549 0.6616; 0.9359 0.3472 0.9310; 0.8907 0.6038 0.1252; 0.8339 0.6297 0.3715; 0.8889 0.6159 0.6221; 0.8664 0.6106 0.8721; 0.8241 0.8445 0.1708; 0.9337 0.8465 0.4296; 0.8239 0.8489 0.6837; 0.9355 0.8451 0.9248"}}, "notes_on_the_results": {"doubts": ["In r²SCAN+rVV10 the band by the tetragonal structure falls into another phase, and has its top between two forms of that, so its top (61.4 meV per formula unit) isn't counted as this route's barrier, and nor are the other methods'.", "In r²SCAN+rVV10 the band with the layers changing roles passes through a structure 64 meV per formula unit below both polar states. The barrier that is given counts from the start, and the climb out of that structure is larger.", "In PET-MAD the free path passes through a structure 75 meV per formula unit below both polar states. The barrier that is given counts from the start, and the climb out of that structure is larger.", "On the free path HSE06 has only a point at the r²SCAN+rVV10 top, and is much lower there. Its own top may lie elsewhere on that path and be higher."]}, "run_times": ["tighter r²SCAN+rVV10 relaxations of the phases in our DFT code, 6 runs (96 atoms): 62 to 194 s each on 8 vCPUs (AMD EPYC 9755, Intel Xeon).", "one route's r²SCAN+rVV10 relaxations and elastic bands in our DFT code, with starts and steps from PET-MAD, 3 runs (96 atoms): 961 to 4,826 s each on 8 vCPUs (AMD EPYC 9755).", "a search for paths with PET-MAD, and its r²SCAN+rVV10 saddles in our DFT code, 2 runs (96 atoms): 745 to 2,815 s each on 16 vCPUs (AMD EPYC 9755, Intel Xeon 6975P-C).", "r²SCAN+rVV10 single points in our DFT code, with a search for lower electronic states and Bader charges (96 atoms): 2,893 s on 8 vCPUs (AMD EPYC 9755).", "the phases, bands and saddle relaxed again in r²SCAN, in our DFT code, with steps from PET-MAD (96 atoms): 3,146 s on 8 vCPUs (AMD EPYC 9755).", "tighter r²SCAN relaxations of the phases in our DFT code (96 atoms): 337 s on 8 vCPUs (AMD EPYC 9755).", "r²SCAN single points in our DFT code, with a search for lower electronic states (96 atoms): 1,265 s on 8 vCPUs (AMD EPYC 9755).", "the phases, bands and saddle relaxed again in PBEsol, in our DFT code, with steps from PET-MAD (96 atoms): 2,147 s on 8 vCPUs (AMD EPYC 9755).", "tighter PBEsol relaxations of the phases in our DFT code (96 atoms): 286 s on 8 vCPUs (AMD EPYC 9755).", "PBEsol single points in our DFT code, with a search for lower electronic states (96 atoms): 336 s on 8 vCPUs (AMD EPYC 9755).", "the phases, bands and saddle relaxed again in LDA, in our DFT code, with steps from PET-MAD (96 atoms): 2,373 s on 8 vCPUs (AMD EPYC 9755).", "tighter LDA relaxations of the phases in our DFT code (96 atoms): 284 s on 8 vCPUs (AMD EPYC 9755).", "LDA single points in our DFT code, with a search for lower electronic states (96 atoms): 212 s on 8 vCPUs (AMD EPYC 9755).", "HSE06 single points in our DFT code, with a search for lower electronic states, 2 runs (96 atoms): 59 to 80 s each on one H100.", "r²SCAN+rVV10 single points in our DFT code, with a search for lower electronic states and Berry phases (96 atoms): 3,860 s on 8 vCPUs (AMD EPYC 9755).", "r²SCAN single points in our DFT code, with a search for lower electronic states and Berry phases (96 atoms): 3,348 s on 8 vCPUs (AMD EPYC 9755).", "PBEsol single points in our DFT code, with a search for lower electronic states and Berry phases (96 atoms): 1,258 s on 8 vCPUs (AMD EPYC 9755).", "LDA single points in our DFT code, with a search for lower electronic states and Berry phases (96 atoms): 1,281 s on 8 vCPUs (AMD EPYC 9755)."]}